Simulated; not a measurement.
{"series": "Wet etching by HF, with 3 further water molecules: Si(SiH₃)–SiH₃, with H or OH on the centre", "what_changes": "the number of OH groups on the centre", "about": "These values are gathered from the members' own records, and the series may have further members that aren't given here. A pair of members is compared in the methods that have both. The methods disagree on it if two put it in opposite orders, each by more than any stated margin, and it's otherwise too close to tell if one is within that margin. Signs are counted likewise. A percentage is null where the mean size is within the margin. Agreement between methods doesn't show that they're right.", "quantities": [{"quantity": "the free-energy barrier at 25 °C, in kJ/mol, as the largest rise from the separate reactants, their complex or an intermediate", "methods_and_checks": ["Each cluster is a free molecule, whose name gives the bond that breaks after a dash, or as atoms 1 and 2 of its SMILES, and one step's rate isn't a film's etch rate. The functionals' values are def2-TZVPD single points by PySCF 2.15.1, in SMD water unless another continuum is named, on B3LYP-D4's structures, which a learned potential proposed, and with B3LYP-D4's vibrations. Any CCSD(T) is Psi4 1.11's DLPNO, with MP2's correction to the basis limit and ωB97M-V's solvation. The separate reactants are the cluster alone, and the etchant with its waters, each at 1 mol/L but for water, which is pure. Every method's barrier is along the path whose top is the lowest found by ωB97M-V, though it may start from a minimum beside that path, and every method's highest free energy is on that same path, which needn't be the lowest by the other methods. These calculations missed their check against measurements. ωB97M-V's barriers are 13 kJ/mol (17%) off on average for molecules in water, and order 49 of 53 clearly different pairs rightly, but its differences are about as far off as the measured ones are large. Against films' etch rates it's 27 kJ/mol (30%) off for Si, Ge and their compounds, and 44 (54%) too low for metals' oxides. It orders only 24 of 35 clear pairs of films rightly, and wrongly makes nitride faster than silica in dilute HF, and Ge slower than Si in H₂O₂."], "members": [{"member": "SiH₂(SiH₃)–SiH₃", "note": "Direct.", "ωB97M-V": 103.8, "PBE0-D3(BJ)": 108.6, "r²SCAN-D4": 103.5, "LC-ωPBE-D3(BJ)": 116.0, "CCSD(T)": 117.9, "ωB97M-V in C-PCM": 113.1}, {"member": "SiH(SiH₃)(OH)–SiH₃", "note": "Associative.", "ωB97M-V": 84.7, "PBE0-D3(BJ)": 89.5, "r²SCAN-D4": 86.8, "LC-ωPBE-D3(BJ)": 102.6, "CCSD(T)": 97.1, "ωB97M-V in C-PCM": 96.1}, {"member": "Si(SiH₃)(OH)₂–SiH₃", "note": "Associative.", "ωB97M-V": 70.8, "PBE0-D3(BJ)": 73.2, "r²SCAN-D4": 69.5, "LC-ωPBE-D3(BJ)": 91.0, "CCSD(T)": 82.8, "ωB97M-V in C-PCM": 81.0}], "agreement": {"margin": 4.0, "all methods": {"on_each_member's_sign": {"agree": 3, "disagree": 0}, "on_each_pair's_order": {"agree": 3, "disagree": 0}}, "PBE0-D3(BJ) against ωB97M-V": {"on_each_member's_sign": {"agree": 3, "disagree": 0}, "on_each_pair's_order": {"agree": 3, "disagree": 0}, "mean_difference": 4.0, "mean_absolute_difference_as_percent_of_the_mean_size": 4.6, "mean_absolute_difference_in_changes_between_members_as_percent_of_their_mean_size": 7.3}, "r²SCAN-D4 against ωB97M-V": {"on_each_member's_sign": {"agree": 3, "disagree": 0}, "on_each_pair's_order": {"agree": 3, "disagree": 0}, "mean_difference": 0.167, "mean_absolute_difference_as_percent_of_the_mean_size": 1.4, "mean_absolute_difference_in_changes_between_members_as_percent_of_their_mean_size": 10.3}, "LC-ωPBE-D3(BJ) against ωB97M-V": {"on_each_member's_sign": {"agree": 3, "disagree": 0}, "on_each_pair's_order": {"agree": 3, "disagree": 0}, "mean_difference": 16.8, "mean_absolute_difference_as_percent_of_the_mean_size": 19.4, "mean_absolute_difference_in_changes_between_members_as_percent_of_their_mean_size": 24.2}, "CCSD(T) against ωB97M-V": {"on_each_member's_sign": {"agree": 3, "disagree": 0}, "on_each_pair's_order": {"agree": 3, "disagree": 0}, "mean_difference": 12.8, "mean_absolute_difference_as_percent_of_the_mean_size": 14.8, "mean_absolute_difference_in_changes_between_members_as_percent_of_their_mean_size": 6.4}, "ωB97M-V in C-PCM against ωB97M-V": {"on_each_member's_sign": {"agree": 3, "disagree": 0}, "on_each_pair's_order": {"agree": 3, "disagree": 0}, "mean_difference": 10.3, "mean_absolute_difference_as_percent_of_the_mean_size": 11.9, "mean_absolute_difference_in_changes_between_members_as_percent_of_their_mean_size": 6.4}}}, {"quantity": "the path's highest free energy above the separate reactants at 25 °C, in kJ/mol", "methods_and_checks": ["Each cluster is a free molecule, whose name gives the bond that breaks after a dash, or as atoms 1 and 2 of its SMILES, and one step's rate isn't a film's etch rate. The functionals' values are def2-TZVPD single points by PySCF 2.15.1, in SMD water unless another continuum is named, on B3LYP-D4's structures, which a learned potential proposed, and with B3LYP-D4's vibrations. Any CCSD(T) is Psi4 1.11's DLPNO, with MP2's correction to the basis limit and ωB97M-V's solvation. The separate reactants are the cluster alone, and the etchant with its waters, each at 1 mol/L but for water, which is pure. Every method's barrier is along the path whose top is the lowest found by ωB97M-V, though it may start from a minimum beside that path, and every method's highest free energy is on that same path, which needn't be the lowest by the other methods. These calculations missed their check against measurements. ωB97M-V's barriers are 13 kJ/mol (17%) off on average for molecules in water, and order 49 of 53 clearly different pairs rightly, but its differences are about as far off as the measured ones are large. Against films' etch rates it's 27 kJ/mol (30%) off for Si, Ge and their compounds, and 44 (54%) too low for metals' oxides. It orders only 24 of 35 clear pairs of films rightly, and wrongly makes nitride faster than silica in dilute HF, and Ge slower than Si in H₂O₂."], "members": [{"member": "SiH₂(SiH₃)–SiH₃", "ωB97M-V": 103.8, "PBE0-D3(BJ)": 108.6, "r²SCAN-D4": 103.5, "LC-ωPBE-D3(BJ)": 116.0, "CCSD(T)": 117.9, "ωB97M-V in C-PCM": 113.1}, {"member": "SiH(SiH₃)(OH)–SiH₃", "ωB97M-V": 84.7, "PBE0-D3(BJ)": 89.5, "r²SCAN-D4": 86.8, "LC-ωPBE-D3(BJ)": 102.6, "CCSD(T)": 97.1, "ωB97M-V in C-PCM": 96.1}, {"member": "Si(SiH₃)(OH)₂–SiH₃", "ωB97M-V": 70.8, "PBE0-D3(BJ)": 73.2, "r²SCAN-D4": 69.5, "LC-ωPBE-D3(BJ)": 91.0, "CCSD(T)": 82.8, "ωB97M-V in C-PCM": 81.0}], "agreement": {"margin": 4.0, "all methods": {"on_each_member's_sign": {"agree": 3, "disagree": 0}, "on_each_pair's_order": {"agree": 3, "disagree": 0}}, "PBE0-D3(BJ) against ωB97M-V": {"on_each_member's_sign": {"agree": 3, "disagree": 0}, "on_each_pair's_order": {"agree": 3, "disagree": 0}, "mean_difference": 4.0, "mean_absolute_difference_as_percent_of_the_mean_size": 4.6, "mean_absolute_difference_in_changes_between_members_as_percent_of_their_mean_size": 7.3}, "r²SCAN-D4 against ωB97M-V": {"on_each_member's_sign": {"agree": 3, "disagree": 0}, "on_each_pair's_order": {"agree": 3, "disagree": 0}, "mean_difference": 0.167, "mean_absolute_difference_as_percent_of_the_mean_size": 1.4, "mean_absolute_difference_in_changes_between_members_as_percent_of_their_mean_size": 10.3}, "LC-ωPBE-D3(BJ) against ωB97M-V": {"on_each_member's_sign": {"agree": 3, "disagree": 0}, "on_each_pair's_order": {"agree": 3, "disagree": 0}, "mean_difference": 16.8, "mean_absolute_difference_as_percent_of_the_mean_size": 19.4, "mean_absolute_difference_in_changes_between_members_as_percent_of_their_mean_size": 24.2}, "CCSD(T) against ωB97M-V": {"on_each_member's_sign": {"agree": 3, "disagree": 0}, "on_each_pair's_order": {"agree": 3, "disagree": 0}, "mean_difference": 12.8, "mean_absolute_difference_as_percent_of_the_mean_size": 14.8, "mean_absolute_difference_in_changes_between_members_as_percent_of_their_mean_size": 6.4}, "ωB97M-V in C-PCM against ωB97M-V": {"on_each_member's_sign": {"agree": 3, "disagree": 0}, "on_each_pair's_order": {"agree": 3, "disagree": 0}, "mean_difference": 10.3, "mean_absolute_difference_as_percent_of_the_mean_size": 11.9, "mean_absolute_difference_in_changes_between_members_as_percent_of_their_mean_size": 6.4}}}, {"quantity": "the free energy of the whole reaction with the neutral reagent, between separate molecules with no explicit water at 25 °C, in kJ/mol", "methods_and_checks": ["Each cluster is a free molecule, whose name gives the bond that breaks after a dash, or as atoms 1 and 2 of its SMILES, and one step's rate isn't a film's etch rate. The functionals' values are def2-TZVPD single points by PySCF 2.15.1, in SMD water unless another continuum is named, on B3LYP-D4's structures, which a learned potential proposed, and with B3LYP-D4's vibrations. Any CCSD(T) is Psi4 1.11's DLPNO, with MP2's correction to the basis limit and ωB97M-V's solvation. The separate reactants are the cluster alone, and the etchant with its waters, each at 1 mol/L but for water, which is pure.", "Against eight measured equilibria, ωB97M-V's net reactions are 28 kJ/mol (109%) too favourable for the four in which HF replaces a borate's OH, and 6 (47%) off on average for the rest.", "Against the NBS tables (Wagman et al., J. Phys. Chem. Ref. Data 11, Suppl. 2, 1982), ωB97M-V in SMD hydrates a lone HF 14 kJ/mol (43%) too weakly, and a water 4 kJ/mol (16%) too strongly, which by itself makes the side with HF too high."], "members": [{"member": "SiH₂(SiH₃)–SiH₃", "ωB97M-V": -104.9, "PBE0-D3(BJ)": -81.4, "r²SCAN-D4": -97.3, "LC-ωPBE-D3(BJ)": -89.7, "CCSD(T)": -98.3, "ωB97M-V in C-PCM": -106.2}, {"member": "SiH(SiH₃)(OH)–SiH₃", "ωB97M-V": -144.6, "PBE0-D3(BJ)": -120.4, "r²SCAN-D4": -137.8, "LC-ωPBE-D3(BJ)": -129.0, "CCSD(T)": -138.5, "ωB97M-V in C-PCM": -146.0}, {"member": "Si(SiH₃)(OH)₂–SiH₃", "ωB97M-V": -163.4, "PBE0-D3(BJ)": -140.1, "r²SCAN-D4": -158.7, "LC-ωPBE-D3(BJ)": -147.7, "CCSD(T)": -158.3, "ωB97M-V in C-PCM": -165.0}], "agreement": {"margin": 4.0, "all methods": {"on_each_member's_sign": {"agree": 3, "disagree": 0}, "on_each_pair's_order": {"agree": 3, "disagree": 0}}, "PBE0-D3(BJ) against ωB97M-V": {"on_each_member's_sign": {"agree": 3, "disagree": 0}, "on_each_pair's_order": {"agree": 3, "disagree": 0}, "mean_difference": 23.7, "mean_absolute_difference_as_percent_of_the_mean_size": 17.2, "mean_absolute_difference_in_changes_between_members_as_percent_of_their_mean_size": 1.5}, "r²SCAN-D4 against ωB97M-V": {"on_each_member's_sign": {"agree": 3, "disagree": 0}, "on_each_pair's_order": {"agree": 3, "disagree": 0}, "mean_difference": 6.37, "mean_absolute_difference_as_percent_of_the_mean_size": 4.6, "mean_absolute_difference_in_changes_between_members_as_percent_of_their_mean_size": 5.0}, "LC-ωPBE-D3(BJ) against ωB97M-V": {"on_each_member's_sign": {"agree": 3, "disagree": 0}, "on_each_pair's_order": {"agree": 3, "disagree": 0}, "mean_difference": 15.5, "mean_absolute_difference_as_percent_of_the_mean_size": 11.3, "mean_absolute_difference_in_changes_between_members_as_percent_of_their_mean_size": 0.9}, "CCSD(T) against ωB97M-V": {"on_each_member's_sign": {"agree": 3, "disagree": 0}, "on_each_pair's_order": {"agree": 3, "disagree": 0}, "mean_difference": 5.93, "mean_absolute_difference_as_percent_of_the_mean_size": 4.3, "mean_absolute_difference_in_changes_between_members_as_percent_of_their_mean_size": 2.6}, "ωB97M-V in C-PCM against ωB97M-V": {"on_each_member's_sign": {"agree": 3, "disagree": 0}, "on_each_pair's_order": {"agree": 3, "disagree": 0}, "mean_difference": -1.43, "mean_absolute_difference_as_percent_of_the_mean_size": 1.0, "mean_absolute_difference_in_changes_between_members_as_percent_of_their_mean_size": 0.5}}}]}